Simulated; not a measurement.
{"formula": "RbAg2MnCl8", "space_group": "P-1", "property": "band gap", "method": {"name": "HSE06, without phonons or spin–orbit coupling", "program": "dft", "known_error": "In our tests on 44 magnetic insulators of 3d metals, HSE06 missed the measured gap, mostly an edge of absorption, by 0.7 eV on average, and was usually too wide."}, "notes": ["Whether the gap is direct is judged in the zone of the magnetic cell, which is twice as large as the crystal's primitive cell and folds its bands.", "HSE06 can hold up moments and open a false gap in a compound that is really a metal, as many with one d electron or a mixed valence are.", "The remaining notes are on the crystal's structure and ground state.", "r²SCAN+U+rVV10 can choose the wrong magnetic order, or give one to a crystal that really has none."], "structure": {"cell": {"a": 6.32, "b": 6.518, "c": 8.074, "alpha": 73.83, "beta": 85.2, "gamma": 88.22}, "sites": [["Rb", "1a", 0, 0, 0], ["Ag", "2i", 0.4155, 0.4989, 0.2166], ["Mn", "1g", 0, 0.5, 0.5], ["Cl", "2i", 0.117, 0.5053, 0.7624], ["Cl", "2i", 0.2495, 0.2355, 0.4776], ["Cl", "2i", 0.2764, 0.7789, 0.341], ["Cl", "2i", 0.4992, 0.2275, 0.063]], "relaxed_in": "r²SCAN+U+rVV10 (U = 1.7 eV on Mn)", "starting_structure": "a calculated one from the Alexandria database"}, "values": {"band_gap_eV": 1.41, "gap_type": "direct", "least_direct_gap_eV": 1.41, "sizes_of_the_largest_moments_within_atomic_spheres_μB": {"Mn": 3.74, "Ag": 0.4, "Cl": 0.23}}, "ground_state": {"method": "r²SCAN+U+rVV10", "program": "dft", "energy_above_hull_meV_per_atom": 54, "band_gap_eV": 0.44, "magnetic_order": "antiferromagnetic"}, "run_times": {"this_property": ["HSE06 single point with band energies (24 atoms, 18 k-points, bands at 6 k-points, spin-polarised): 46 s on 32 vCPUs (Intel Xeon)."]}}